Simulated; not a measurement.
{"property": "binding energies and charge levels of a defect pair", "host": "quartz-type GeO₂", "formula": "GeO2", "space_group": "P3_121", "defect": "N on a site of O next to Y on a site of Ge", "symbol": "N_O–Y_Ge", "method": "The defects' values and the gaps are calculated by DFT, and not measured. The main ones are the hybrid HSE06's, with PBE0's and r²SCAN's beside them where those were obtained. The program is the DFT code, a plane-wave PAW code, at 420 eV, with one mean-value k-point in each supercell. In every functional the cell is held at r²SCAN's lattice, and the host's sites and the distances between them are r²SCAN's. At each charge r²SCAN relaxed many starts in the small cell (sites, bonds made or broken, spins and random moves), and the best of those in the main cell. HSE06 then relaxed the best few at the charges that might be stable, with further starts where a carrier might settle on one atom. PBE0, whose gap is wider, relaxed HSE06's lowest states again. Charged cells have Kumagai and Oba's correction (Phys. Rev. B 89, 195205), by our own code, with the static permittivity. Band edges are the perfect crystal's in the same functional, a hybrid's from a coarse mesh plus r²SCAN's change to a fine one, and they aren't shifted to the measured gap. As a check of the size, r²SCAN's lowest structures were relaxed again in the large cell. There is no spin–orbit coupling, dispersion term or vibrational energy. Each run's spin is collinear and fixed. Open shells with no net spin were tried only on dangling bonds in a covalent crystal, or where some moments had turned over by themselves. Holes on separate anions were mostly tried only with parallel spins, so their net spin is undecided.", "known_error": "Against 60 measured levels of pairs, most of them in Si and none a deep one in an oxide, this method's HSE06 missed by 0.09 eV on average and by at most 0.42, so close levels or spins may be in the wrong order, and 14 of the 60 came out metastable or at or beyond a band's edge. Against 18 measured binding energies HSE06 missed by 0.21 eV on average and by at most 0.74, nearly always binding too strongly. Other functionals' values weren't checked against measurements. Levels in wide-gap oxides and nitrides are probably less sure, since they move with the share of exact exchange. The large cell moved about 95% of r²SCAN's levels and bindings by 0.09 eV or less, though it tends to move a layered host's further. Searching 61 defects again, with three times the random moves, found a lower state in HSE06 for 5 of them, by 0.2 to 0.5 eV, and at 7 of 183 stable charges.", "definitions": "The two parts are nearest neighbours of their kinds of site, and an interstitial lies beside its partner or on an atom beside it. A binding energy is the separate parts' energy less the pair's, so it's positive where they attract. At a fixed charge the parts share it in the cheapest way that their counted states allow, which may leave a hole (h⁺) or an electron (e⁻) to the crystal. At a given Fermi level each has its own stable charge, and electrons come and go at that level. A neutral defect is the lowest of its neutral state and its charged ones with their carriers given to the crystal, at the band's edge or self-trapped. Each charge has the lowest sites, shape and spin that were found for it, so a level may join states on unlike sites. Levels are thermodynamic. Stable charges, structures and unlabelled values are HSE06's. A level at or just beyond an edge is of a localised state, and may lie inside the real gap, above all where HSE06's is too narrow. Another functional's values are for the same charges, from its own valence band, and may lie outside its own gap. They're left out where no such state was obtained in it, or its lowest isn't counted. A state isn't counted if a carrier has over 30% of its weight spread on the far half of the atoms, so shallow, hydrogen-like levels are missing, and such a donor or acceptor shows as charged across the gap. Nor is one in which the host breaks down at an extreme charge, by joining its anions with more holes than the parts bring or by further atoms leaving their sites, though most that have a milder charge's shape do count, as do most pairs with v_O at +2. Such states weren't searched in full. A state's energy is its cell's less the perfect cell's, with its electrons exchanged at the valence band's top and no reservoir for its atoms. Its nearest atoms are in Å from its middle. An atom's moment is the spin in its share of the cell, which can be a neighbour's dangling bond's. A small v is a vacancy.", "notes_with_values_in_HSE06_unless_they_name_another_method": ["Some of these results are doubtful; see the notes after them."], "band_gap_eV": {"HSE06": 5.47, "PBE0": 6.21, "r2SCAN": 4.22}, "binding_energies": {"at_fixed_charge": [{"reaction": "N_O(+2) + Y_Ge(+1) → N_O–Y_Ge(+3)", "doubt": "Undecided, since in HSE06 it would move by +0.8 eV with the rearranged states that aren't counted.", "binding_eV": {"HSE06": 2.48, "PBE0": 2.48}}, {"reaction": "N_O(+2) + Y_Ge(0) → N_O–Y_Ge(+2)", "binding_eV": {"HSE06": 3.47, "PBE0": 3.46}}, {"reaction": "N_O(+1) + Y_Ge(0) → N_O–Y_Ge(+1)", "doubt": "Undecided, since in HSE06 it would move by -0.3 eV with the rearranged states that aren't counted.", "binding_eV": {"HSE06": 2.82, "PBE0": 2.82, "r2SCAN": 2.54, "r2SCAN_in_the_large_cell": 2.52}}, {"reaction": "N_O(0) + Y_Ge(0) → N_O–Y_Ge(0)", "binding_eV": {"HSE06": 1.22, "PBE0": 1.23, "r2SCAN": 1.11, "r2SCAN_in_the_large_cell": 1.12}}, {"reaction": "N_O(0) + Y_Ge(-1) → N_O–Y_Ge(-1)", "binding_eV": {"HSE06": -0.47, "PBE0": -0.47, "r2SCAN": -0.44, "r2SCAN_in_the_large_cell": -0.47}}, {"reaction": "N_O(-1) + Y_Ge(-1) → N_O–Y_Ge(-2)", "binding_eV": {"HSE06": -0.59, "PBE0": -0.59, "r2SCAN": -0.58, "r2SCAN_in_the_large_cell": -0.65}}], "by_fermi_level_in_HSE06": [{"fermi_level": "the host's own trapped hole's", "reaction": "N_O(+2) + Y_Ge(+2) + e⁻ → N_O–Y_Ge(+3)", "doubt": "Undecided, since in HSE06 it would move by -0.8 eV with the rearranged states that aren't counted.", "binding_eV": {"HSE06": 1.97}}, {"fermi_level": "mid-gap", "reaction": "N_O(0) + Y_Ge(-1) → N_O–Y_Ge(+1) + 2 e⁻", "doubt": "Undecided, since in HSE06 it would move by +0.5 eV with the rearranged states that aren't counted.", "binding_eV": {"HSE06": 0.52}}, {"fermi_level": "the conduction band's bottom", "reaction": "N_O(-1) + Y_Ge(-1) → N_O–Y_Ge(-2)", "binding_eV": {"HSE06": -0.59}}], "between_neutral_defects_in_HSE06": {"binding_eV": {"HSE06": 1.22}, "with_their_carriers_in_the_crystal": []}}, "stable_charges_in_HSE06": [3, 2, 1, 0, -1, -2], "charge_transition_levels": [{"transition": "(+3/+2)", "above_valence_band_eV": {"HSE06": 0.13, "PBE0": 0.53}, "below_conduction_band_in_HSE06_eV": 5.34}, {"transition": "(+2/+1)", "above_valence_band_eV": {"HSE06": 1.8, "PBE0": 2.18}, "below_conduction_band_in_HSE06_eV": 3.67}, {"transition": "(+1/0)", "above_valence_band_eV": {"HSE06": 3.02, "PBE0": 3.4, "r2SCAN": 2.01, "r2SCAN_in_the_large_cell": 1.98}, "below_conduction_band_in_HSE06_eV": 2.45}, {"transition": "(0/-1)", "above_valence_band_eV": {"HSE06": 3.44, "PBE0": 3.85, "r2SCAN": 2.52, "r2SCAN_in_the_large_cell": 2.56}, "below_conduction_band_in_HSE06_eV": 2.03}, {"transition": "(-1/-2)", "above_valence_band_eV": {"HSE06": 3.63, "PBE0": 4.03, "r2SCAN": 2.76, "r2SCAN_in_the_large_cell": 2.81}, "below_conduction_band_in_HSE06_eV": 1.83}], "parts_alone": {"N_O": {"stable_charges_in_HSE06": [2, 1, 0, -1], "charge_transition_levels": [{"transition": "(+2/+1)", "above_valence_band_eV": {"HSE06": 1.15, "PBE0": 1.54, "r2SCAN": 0.15, "r2SCAN_in_the_large_cell": 0.19}, "below_conduction_band_in_HSE06_eV": 4.32}, {"transition": "(+1/0)", "above_valence_band_eV": {"HSE06": 1.42, "PBE0": 1.81, "r2SCAN": 0.58, "r2SCAN_in_the_large_cell": 0.58}, "below_conduction_band_in_HSE06_eV": 4.05}, {"transition": "(0/-1)", "above_valence_band_eV": {"HSE06": 3.51, "PBE0": 3.91, "r2SCAN": 2.62, "r2SCAN_in_the_large_cell": 2.63}, "below_conduction_band_in_HSE06_eV": 1.96}]}, "Y_Ge": {"stable_charges_in_HSE06": [2, 1, 0, -1], "charge_transition_levels": [{"transition": "(+2/+1)", "above_valence_band_eV": {"HSE06": 0.53, "PBE0": 0.93}, "below_conduction_band_in_HSE06_eV": 4.94}, {"transition": "(+1/0)", "above_valence_band_eV": {"HSE06": 1.12, "PBE0": 1.52}, "below_conduction_band_in_HSE06_eV": 4.35}, {"transition": "(0/-1)", "above_valence_band_eV": {"HSE06": 1.75, "PBE0": 2.15, "r2SCAN": 0.97, "r2SCAN_in_the_large_cell": 0.98}, "below_conduction_band_in_HSE06_eV": 3.72}]}}, "states": [{"method": "HSE06", "charge": 3, "stable_for_fermi_levels_eV": [0.0, 0.13], "net_spin_μB": 1, "structure": "One O lies between the sites, with 1 N at 1.21 Å, 1 Ge at 2.18 Å, 2 O at 2.44 to 2.72 Å and 1 Y at 2.99 Å. One Y lies between the sites, with 7 O at 1.99 to 2.99 Å and 1 N at 2.44 Å. One N lies 0.82 Å from a 2-fold site of O, with 1 O at 1.21 Å, 1 Ge at 2.07 Å and 1 Y at 2.44 Å. A 4-fold site of Ge is empty, 1.43 Å from the O, 1.94 Å from the Y and 1.76 Å from the N. A 2-fold site of O is empty, 1.31 Å from the O, 3.57 Å from the Y and 2.45 Å from the N. The two empty sites are 1.75 Å apart. Its largest moments, in μB, are 1.07 on N, -0.89 on O and 0.66 on O. With opposed moments it may be a broken-symmetry stand-in, in which case the true spin state and the gaps to other spins may differ.", "energy_eV": {"HSE06": 623.196}, "of_which_Kumagai_Oba_correction_eV": 2.488, "nearest_atoms": ["O 0.21 -0.86 0.32", "Y 0.06 1.81 -1.02", "N 1.08 -0.29 -0.32", "O -1.38 0.03 -1.69", "O -1.30 1.73 0.43", "Ge 2.14 -0.58 -2.08", "Ge 0.70 -2.46 1.71", "O -1.25 2.81 -2.63", "O 0.81 3.94 -1.57", "O 1.71 0.99 -2.79", "O 1.64 3.04 0.69"], "next_state_found": {"method": "HSE06", "higher_by_eV": {"HSE06": 0.01}, "net_spin_μB": 3, "structure": "One O lies between the sites, with 1 N at 1.21 Å, 1 Ge at 2.15 Å, 2 O at 2.44 to 2.74 Å and 1 Y at 3.02 Å. One Y lies between the sites, with 7 O at 1.99 to 3.02 Å and 1 N at 2.44 Å. One N lies 0.82 Å from a 2-fold site of O, with 1 O at 1.21 Å, 1 Ge at 2.08 Å and 1 Y at 2.44 Å. A 4-fold site of Ge is empty, 1.44 Å from the O, 1.94 Å from the Y and 1.73 Å from the N. A 2-fold site of O is empty, 1.29 Å from the O, 3.57 Å from the Y and 2.42 Å from the N. The two empty sites are 1.75 Å apart. Its largest moments, in μB, are 1.08 on N, 0.90 on O and 0.66 on O."}}, {"method": "HSE06", "charge": 2, "stable_for_fermi_levels_eV": [0.13, 1.8], "net_spin_μB": 0, "structure": "One O lies between the sites, with 1 N at 1.41 Å, 1 Ge at 1.85 Å, 1 O at 2.32 Å and 1 Y at 2.58 Å. One N lies between the sites, with 2 O at 1.37 to 1.41 Å, 1 Ge at 2.00 Å and 1 Y at 2.33 Å. One Y lies between the sites, with 7 O at 1.99 to 2.87 Å and 1 N at 2.33 Å. A 2-fold site of O is empty, 1.82 Å from the O, 1.41 Å from the N and 1.58 Å from the Y. A 4-fold site of Ge is empty, 1.08 Å from the O, 1.08 Å from the N and 1.99 Å from the Y. A 2-fold site of O is empty, 1.11 Å from the O, 2.32 Å from the N and 3.42 Å from the Y.", "energy_eV": {"HSE06": 623.327}, "of_which_Kumagai_Oba_correction_eV": 1.284, "nearest_atoms": ["O -0.04 -0.62 0.55", "N -0.09 -0.48 -0.85", "Y 0.43 1.74 -0.36", "O -1.16 -1.12 -1.42", "Ge 0.42 -2.17 1.46", "Ge 1.56 -0.81 -1.92", "O -1.36 1.91 0.49", "O 1.52 0.86 -2.62", "O 0.82 3.84 -1.25", "O -0.75 -3.29 2.11", "O 3.19 1.31 0.32"], "next_state_found": {"method": "HSE06", "higher_by_eV": {"HSE06": 0.17}, "net_spin_μB": 0, "structure": "One Y lies between the sites, with 6 O at 1.99 to 2.55 Å and 1 N at 2.30 Å. One N lies 0.99 Å from a 4-fold site of Ge, with 2 O at 1.37 to 1.45 Å, 1 Ge at 1.98 Å and 1 Y at 2.30 Å. A 2-fold site of O is empty, 1.83 Å from the Y and 1.23 Å from the N. Those two atoms are 2.30 Å apart."}}, {"method": "HSE06", "charge": 1, "stable_for_fermi_levels_eV": [1.8, 3.02], "net_spin_μB": 1, "structure": "One Ge lies between the sites, with 3 O at 1.73 to 1.79 Å and 1 N at 1.89 Å. One N lies 0.76 Å from a 2-fold site of O, with 1 O at 1.32 Å, 1 Ge at 1.89 Å and 1 Y at 2.37 Å. One Y lies between the sites, with 5 O at 2.05 to 2.81 Å and 1 N at 2.37 Å. A 4-fold site of Ge is empty, 2.58 Å from the Ge, 2.47 Å from the N and 1.44 Å from the Y. A 4-fold site of Ge is empty, 1.26 Å from the Ge, 1.28 Å from the N and 3.48 Å from the Y. The two empty sites are 3.16 Å apart. Its largest moments, in μB, are 0.68 on N and 0.27 on O.", "energy_eV": {"HSE06": 625.124}, "of_which_Kumagai_Oba_correction_eV": 0.347, "nearest_atoms": ["Ge -0.10 -0.38 -1.41", "N 0.98 0.03 0.08", "Y -0.62 0.87 1.62", "O 2.21 -0.35 -0.24", "O -1.74 -0.25 -0.70", "O 0.30 -2.02 -1.82", "O 0.48 0.78 -2.58", "O -1.26 -0.96 2.30", "O -2.39 1.86 1.31", "O 1.07 0.61 3.26"], "next_state_found": {"method": "HSE06", "higher_by_eV": {"HSE06": 0.07}, "net_spin_μB": 1, "structure": "One O lies between the sites, with 1 N at 1.31 Å, 1 Ge at 1.84 Å and 1 Y at 2.95 Å. One Y lies between the sites, with 6 O at 2.01 to 2.95 Å and 1 N at 2.28 Å. One N lies 0.74 Å from a 2-fold site of O, with 1 O at 1.31 Å, 1 Ge at 1.90 Å and 1 Y at 2.28 Å. A 4-fold site of Ge is empty, 1.44 Å from the O, 1.73 Å from the Y and 1.55 Å from the N. A 2-fold site of O is empty, 1.06 Å from the O, 3.43 Å from the Y and 2.31 Å from the N. The two empty sites are 1.75 Å apart. Its largest moments, in μB, are 0.65 on N and 0.27 on O."}}, {"method": "HSE06", "charge": 0, "stable_for_fermi_levels_eV": [3.02, 3.44], "net_spin_μB": 2, "structure": "One N lies 0.37 Å from a 2-fold site of O, with 1 Ge at 1.88 Å and 1 Y at 2.56 Å. One Y lies between the sites, with 5 O at 2.04 to 2.84 Å and 1 N at 2.56 Å. A 4-fold site of Ge is empty, 1.45 Å from the N and 1.16 Å from the Y. Those two atoms are 2.56 Å apart. Its largest moments, in μB, are 1.86 on N.", "energy_eV": {"HSE06": 628.142}, "of_which_Kumagai_Oba_correction_eV": 0, "nearest_atoms": ["N -0.73 0.46 1.01", "Y 0.71 -0.56 -0.83", "Ge -2.48 0.46 1.71", "O -0.05 1.16 -1.73", "O 2.20 -0.32 0.54", "O -0.97 -1.80 -0.67", "O 2.45 -0.47 -2.53"], "next_state_found": {"method": "HSE06", "higher_by_eV": {"HSE06": 0.13}, "net_spin_μB": 0, "structure": "One O lies between the sites, with 2 Ge at 1.77 to 1.81 Å and 1 Y at 2.64 Å. One N lies between the sites, with 1 O at 1.44 Å, 1 Ge at 1.79 Å and 1 Y at 2.21 Å. One Y lies between the sites, with 5 O at 2.07 to 2.64 Å and 1 N at 2.21 Å. A 2-fold site of O is empty, 1.37 Å from the O, 1.60 Å from the N and 1.51 Å from the Y. A 4-fold site of Ge is empty, 3.06 Å from the O, 1.44 Å from the N and 1.33 Å from the Y. A 2-fold site of O is empty, 1.50 Å from the O, 3.88 Å from the N and 4.14 Å from the Y."}}, {"method": "HSE06", "charge": -1, "stable_for_fermi_levels_eV": [3.44, 3.63], "net_spin_μB": 1, "structure": "One N lies between the sites, with 2 Ge at 1.85 to 2.10 Å and 1 Y at 2.36 Å. One Y lies 0.43 Å from a 4-fold site of Ge, with 3 O at 2.07 to 2.09 Å and 1 N at 2.36 Å. A 2-fold site of O is empty, 1.06 Å from the N and 1.36 Å from the Y. Those two atoms are 2.36 Å apart. Its largest moments, in μB, are 0.92 on N.", "energy_eV": {"HSE06": 631.581}, "of_which_Kumagai_Oba_correction_eV": 0.124, "nearest_atoms": ["N 1.12 -0.09 -0.17", "Y -1.19 0.02 0.34", "Ge 1.39 -0.78 -1.86", "O -2.17 1.74 0.94", "O -1.71 -1.24 1.91", "O -2.36 -0.82 -1.17", "Ge 3.19 -0.20 0.18", "O 3.07 -1.04 -1.46"], "next_state_found": {"method": "HSE06", "higher_by_eV": {"HSE06": 0.03}, "net_spin_μB": 1, "structure": "One N lies 0.33 Å from a 2-fold site of O, with 1 Ge at 1.78 Å and 1 Y at 2.25 Å. One Y lies 0.34 Å from a 4-fold site of Ge, with 3 O at 2.08 to 2.09 Å and 1 N at 2.25 Å. Those two atoms are 2.25 Å apart. Its largest moments, in μB, are 0.92 on N."}}, {"method": "HSE06", "charge": -2, "stable_for_fermi_levels_eV": [3.63, 5.47], "net_spin_μB": 0, "structure": "One O lies between the sites, with 2 Ge at 1.72 to 1.88 Å. One N lies between the sites, with 2 Ge at 1.78 to 1.79 Å and 1 Y at 2.36 Å. One Y lies 0.73 Å from a 4-fold site of Ge, with 3 O at 2.10 to 2.11 Å and 1 N at 2.36 Å. A 2-fold site of O is empty, 1.33 Å from the O, 1.51 Å from the N and 3.72 Å from the Y. A 2-fold site of O is empty, 3.91 Å from the O, 1.39 Å from the N and 1.01 Å from the Y. The two empty sites are 2.79 Å apart.", "energy_eV": {"HSE06": 635.215}, "of_which_Kumagai_Oba_correction_eV": 0.737, "nearest_atoms": ["O 1.84 -1.15 -1.27", "N 0.18 0.42 0.32", "Y -2.13 0.44 0.84", "Ge 0.30 -0.38 -1.27", "Ge 1.82 0.47 1.05", "Ge 2.85 -1.91 -2.65", "O -2.81 -0.66 2.49", "O -3.58 -0.29 -0.51", "O -3.16 2.15 1.52", "O 3.44 0.56 0.36"], "next_state_found": {"method": "HSE06", "higher_by_eV": {"HSE06": 0.35}, "net_spin_μB": 0, "structure": "One N lies between the sites, with 2 Ge at 1.78 to 1.89 Å and 1 Y at 2.26 Å. One Y lies 0.63 Å from a 4-fold site of Ge, with 4 O at 2.11 to 3.02 Å and 1 N at 2.26 Å. A 2-fold site of O is empty, 1.15 Å from the N and 1.15 Å from the Y. Those two atoms are 2.26 Å apart. Of the host's other atoms, these have drawn together: Ge–Ge from 3.16 to 2.64 Å."}}], "search": {"charges_tried": [-4, -3, -2, -1, 0, 1, 2, 3, 4], "r2SCAN_relaxations_in_the_small_cell": 347, "r2SCAN_relaxations_in_the_main_cell": 61, "HSE06_relaxations": 37}, "host_crystal": {"lattice": "relaxed in r²SCAN", "primitive_cell_Å": ["4.9865 0.0000 0.0000", "-2.4932 4.3184 0.0000", "0.0000 0.0000 5.6772"], "atoms_Å": ["Ge 2.2495 0.0000 1.8924", "Ge -1.1247 1.9481 3.7848", "Ge 1.3685 2.3703 0.0000", "O -1.2737 3.0090 2.4028", "O 0.5242 1.7109 4.2952", "O 0.7495 3.9169 0.5104", "O 3.2427 0.4015 3.2744", "O 1.2196 1.3094 1.3820", "O 3.0174 2.6075 5.1668"], "static_permittivity_in_r2SCAN_xx_yy_zz": [5.9, 5.9, 6.0], "supercells": {"small": {"atoms": 72, "nearest_image_Å": 10.3}, "main": {"atoms": 126, "nearest_image_Å": 12.4, "matrix": [[0, 1, -2], [2, -1, 0], [-3, -2, 0]], "k_point": [0.23, 0.353, -0.208]}, "large": {"atoms": 270, "nearest_image_Å": 16}}}, "notes_on_the_results": {"notes_with_values_in_HSE06_unless_they_name_another_method": ["N_O–Y_Ge(+3) is metastable: in r²SCAN the same atoms are 2.53 eV lower as another defect, which isn't counted and wasn't itself searched. There: One Ge lies between the sites, with 4 O at 1.71 to 1.89 Å. One N lies 0.88 Å from a 4-fold site of Ge, with 2 O at 1.32 to 1.40 Å and 1 Y at 2.39 Å. One Y lies between the sites, with 6 O at 2.00 to 2.90 Å and 1 N at 2.39 Å. A 2-fold site of O is empty, 3.07 Å from the Ge, 1.75 Å from the N and 1.42 Å from the Y. A 4-fold site of Ge is empty, 1.34 Å from the Ge, 2.79 Å from the N and 2.71 Å from the Y. The two empty sites are 1.75 Å apart. Its largest moments, in μB, are 0.63 on N, 0.19 on O and 0.12 on O.", "N_O–Y_Ge(+3) is metastable: in HSE06 the same atoms are 2.78 eV lower as another defect, which isn't counted and wasn't itself searched. There: One Ge lies between the sites, with 4 O at 1.71 to 1.89 Å. One N lies 0.86 Å from a 4-fold site of Ge, with 2 O at 1.31 to 1.37 Å and 1 Y at 2.38 Å. One Y lies between the sites, with 6 O at 1.98 to 2.94 Å and 1 N at 2.38 Å. A 2-fold site of O is empty, 3.07 Å from the Ge, 1.75 Å from the N and 1.45 Å from the Y. A 4-fold site of Ge is empty, 1.34 Å from the Ge, 2.80 Å from the N and 2.74 Å from the Y. The two empty sites are 1.75 Å apart. Its largest moments, in μB, are 0.63 on N, 0.19 on O and 0.12 on O.", "N_O–Y_Ge(+3) has another spin within 0.1 eV, so its spin is undecided.", "N_O–Y_Ge(+3) fits a point charge poorly, so its correction may be off by 0.2 eV, by a rough estimate.", "In r²SCAN, at some Fermi levels, the atoms of N_O–Y_Ge are lower as another defect of charge +3, which isn't counted. There: One Ge lies between the sites, with 4 O at 1.71 to 1.89 Å. One N lies 0.88 Å from a 4-fold site of Ge, with 2 O at 1.32 to 1.40 Å and 1 Y at 2.39 Å. One Y lies between the sites, with 6 O at 2.00 to 2.90 Å and 1 N at 2.39 Å. A 2-fold site of O is empty, 3.07 Å from the Ge, 1.75 Å from the N and 1.42 Å from the Y. A 4-fold site of Ge is empty, 1.34 Å from the Ge, 2.79 Å from the N and 2.71 Å from the Y. The two empty sites are 1.75 Å apart. Its largest moments, in μB, are 0.63 on N, 0.19 on O and 0.12 on O.", "N_O–Y_Ge(+1) has a state in which atoms of the host have joined or left their sites, which isn't counted, whether the host or a guest holds the further holes. It would lie under the less positive charges for a Fermi level below 3.47 eV. The state that is given lies 0.48 eV above it.", "N_O–Y_Ge(+2) has a state in which atoms of the host have joined or left their sites, which isn't counted, whether the host or a guest holds the further holes. It would lie under the less positive charges for a Fermi level below 2.82 eV. The state that is given lies 1.03 eV above it.", "The search of N_O–Y_Ge(+3) was cut short, or few of its relaxations ended as this defect, so a lower state may be missing.", "N_O–Y_Ge(+4) has a state in which atoms of the host have joined or left their sites, which isn't counted, whether the host or a guest holds the further holes. It would lie under the less positive charges for a Fermi level below 2.06 eV.", "N_O(+2) has more of the host's atoms off their sites than at -1, so its further carriers may be held by the rearranged host as much as by the defect.", "N_O(+2) has a state in which atoms of the host have joined or left their sites, which isn't counted, whether the host or a guest holds the further holes. It would lie under the less positive charges for a Fermi level below 1.73 eV. The state that is given lies 0.89 eV above it.", "N_O(+3) has a state in which atoms of the host have joined or left their sites, which isn't counted, whether the host or a guest holds the further holes. It would lie under the less positive charges for a Fermi level below 1.61 eV.", "Y_Ge(+2) has another spin within 0.1 eV, so its spin is undecided.", "Y_Ge(+1) has another spin within 0.1 eV, so its spin is undecided.", "In r²SCAN, at some Fermi levels, the atoms of Y_Ge are lower as another defect of charge +3, which isn't counted. There: One Ge lies between the sites, with 5 O at 1.79 to 1.95 Å and 1 Ge at 2.71 Å. One O lies between the sites, with 2 O at 1.43 to 1.48 Å and 1 Y at 2.95 Å. One Y lies 0.73 Å from a 2-fold site of O, with 7 O at 2.00 to 2.95 Å. One O lies between the sites, with 1 Ge at 1.72 Å and 1 Y at 2.00 Å. A 4-fold site of Ge is empty, 1.59 Å from the Ge, 4.27 Å from the O and 1.68 Å from the Y. A 2-fold site of O is empty, 5.96 Å from the Ge, 2.49 Å from the O and 2.76 Å from the Y. A 4-fold site of Ge is empty, 4.66 Å from the Ge, 1.46 Å from the O and 1.64 Å from the Y.", "Y_Ge(+1) has a state in which atoms of the host have joined or left their sites to take the further holes, which isn't counted. It would lie under the less positive charges for a Fermi level below 1.98 eV. The state that is given lies 1.09 eV above it.", "Y_Ge(+2) has a state in which atoms of the host have joined or left their sites to take the further holes, which isn't counted. It would lie under the less positive charges for a Fermi level below 1.50 eV. The state that is given lies 1.35 eV above it.", "The search of Y_Ge(+2) was cut short, or few of its relaxations ended as this defect, so a lower state may be missing.", "Y_Ge(+3) has a state in which atoms of the host have joined or left their sites to take the further holes, which isn't counted. It would lie under the less positive charges for a Fermi level below 1.50 eV.", "In HSE06 the host traps a hole by itself, 0.03 eV from the band's edge, so a further one that a defect holds no more than 0.05 eV deeper isn't counted."]}, "run_times": ["search of many r²SCAN relaxations, four at a time, in the small cell, 11 runs (72 atoms): 443 to 1,840 s each on 16 vCPUs (AMD EPYC).", "r²SCAN relaxation, in the main cell, 62 runs: 32 to 368 s each on 8 vCPUs (AMD EPYC, Intel Xeon).", "HSE06 band edges, in the primitive cell (9 atoms): 16 s on 32 vCPUs (AMD EPYC).", "r²SCAN band edges, in the primitive cell, 2 runs (9 atoms): 5 to 15 s each on 32 vCPUs (AMD EPYC).", "HSE06 relaxation, in the main cell, 38 runs: 5 to 30 s each on one H100.", "HSE06 relaxation, in the main cell, which ended unfinished: 36 s on one H100.", "r²SCAN relaxation, in the large cell, 7 runs: 4 to 20 s each on one H100.", "PBE0 relaxation, in the main cell, 7 runs: 5 to 9 s each on one H100.", "PBE0 band edges, in the primitive cell (9 atoms): 15 s on 32 vCPUs (AMD EPYC)."]}